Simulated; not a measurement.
{"formula": "TiRuAl2", "space_group": "F-43m", "property": "band gap", "method": {"name": "HSE06, without phonons or spin–orbit coupling, but for the values that name the coupling", "program": "dft", "known_error": "In our tests on 13 compounds of Ru, Rh or Os without moments, to which it gave under 2.3 eV, HSE06's gap was always wider than the measured one, by 0.35 eV on average."}, "structure": {"cell": {"a": 6.117}, "sites": [["Ti", "4a", 0, 0, 0], ["Ru", "4c", 0.25, 0.25, 0.25], ["Al", "4b", 0.5, 0.5, 0.5], ["Al", "4d", 0.75, 0.75, 0.75]], "relaxed_in": "r²SCAN", "starting_structure": "a calculated one from the Open Quantum Materials Database"}, "values": {"band_gap_eV": 0.86, "gap_type": "direct", "valence_top_at": "L", "conduction_bottom_at": "L", "least_direct_gap_eV": 0.86, "band_gap_with_spin_orbit_eV": 0.85}, "ground_state": {"method": "r²SCAN", "program": "dft", "energy_above_hull_meV_per_atom": 67, "band_gap_eV": 0.62, "magnetic_order": "none"}, "notes_on_the_results": {"notes": ["The gap with spin–orbit coupling is HSE06's, less the 0.01 eV that the coupling takes from the gap in r²SCAN on this structure."]}, "run_times": {"this_property": ["HSE06 single point with band energies (4 atoms, 7×7×7 k-mesh, bands at 4 k-points): 11 s on 16 vCPUs (AMD EPYC).", "r²SCAN+SOC single point with band energies (4 atoms, 7×7×7 k-mesh, with a search for the band edges over many further k-points): 8 s on 4 vCPUs (AMD EPYC).", "Together these used 3.5 vCPU-minutes.", "Of these, the runs added for a study of the band edges with spin–orbit coupling (methods run: r²SCAN+SOC) used 32 vCPU-seconds.", "A calculation may also rest on runs that weren't added for it."]}}